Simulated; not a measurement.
{"formula": "Mg2Cu3Al2", "space_group": "R-3m", "property": "optical response and colour of a metal", "method": {"name": "r²SCAN", "program": "dft", "known_error": "In our tests on 21 metals, its reflectance near 633 nm missed the measured one by 4 percentage points in the median, but by 19 to 28 in copper, TiN and AuAl₂, and in an earlier test by 38 in VN."}, "notes": ["The spectrum is that of independent particles, without local fields or spin–orbit coupling. The free electrons' damping isn't calculated, but taken as 0.1 eV. The transitions between bands are smeared by 0.1 eV, and their lifetimes, which would smooth peaks and dips, are left out.", "A reflectance is a flat surface's at normal incidence, and the colour is that of its mirror reflection in daylight. They and ε are means over polarisations. The film is free-standing and has that mean ε, and the sunlight is AM1.5G. The sphere is far smaller than the wavelength, and a value for a range is a mean over photon energy. The dip is the lowest clear local minimum from 390 to 750 nm, and its place is only rough.", "r²SCAN puts the filled d bands of Cu too high, so any transitions from them begin too low, in a true metal by some tenths of an eV.", "The lowest plasmon is taken as the first energy at which ε₁ rises through zero with an ε₂ under 2, or under 5 if that zero is sharp. The strongest peak of energy loss can lie far higher. Over 8 eV ε₁ often grazes zero, so the plasmon can be many eV wide, and another zero could have counted. Its energy hasn't been tested against measurement."], "values": {"unscreened_plasma_energy_of_free_electrons_eV": 7.52, "least_unscreened_plasma_energy_over_polarisations_eV": 6.45, "polarisation_of_plasmon_and_onset": "across c", "lowest_plasmon_eV": 14.84, "interband_onset_eV": null, "reflectance_percent": {"450 nm": 62, "550 nm": 50, "633 nm": 38, "650 nm": 39}, "permittivity_at_633_nm": {"ε1": 2.4, "ε2": 9.5}, "dip_in_reflectance": {"wavelength_nm": 640, "reflectance_percent": 38}, "interband_ε2": {"0.5 eV": 47, "0.75 eV": 27, "1 eV": 10, "1.25 eV": 5.8, "1.5 eV": 5.3, "2 eV": 9.8, "3 eV": 20, "5 eV": 3.4}, "colour_CIELAB": {"L*": 75, "a*": -5, "b*": -13, "C*": 13}, "sunlight_absorbed_by_an_opaque_piece_percent": 30, "daylight_through_a_10_nm_film_percent": 26, "width_of_hyperbolic_range_eV": 0.0, "absorption_of_a_small_sphere_in_water_um2_per_um3": {"400 to 700 nm": 13, "700 to 1350 nm": 5.4}, "mean_interband_ε2_from_800_to_2500_nm": 17}, "structure": {"cell": {"a": 4.173, "c": 21.614}, "sites": [["Mg", "6c", 0, 0, 0.1268], ["Cu", "3a", 0, 0, 0], ["Cu", "6c", 0, 0, 0.2594], ["Al", "6c", 0, 0, 0.3763]], "relaxed_in": "r²SCAN", "starting_structure": "a calculated one from the Alexandria database"}, "ground_state": {"method": "r²SCAN", "program": "dft", "energy_above_hull_meV_per_atom": 75, "magnetic_order": "none"}, "notes_on_the_results": {"notes": ["The free electrons' plasma energy is 7.52 eV (8.0 across c and 6.5 along c). The plasmon is given for light polarised across c, where the crystal conducts best. That polarisation's ε₁ first rises through zero at 1.93 eV, but with an ε₂ of 8.3 that is too damped to count as a plasmon. The lowest zero that is sharp, or has little loss, is the plasmon at 14.84 eV.", "Up to 8 eV, the mean ε₂ of the transitions between bands has a local peak of 24 at 2.6 eV. For light polarised across c, the ε₂ of the transitions between bands is already over 1 at 0.3 eV, the lowest energy that is looked at, so no onset is given. A clear window, in which it stays under 1 just above the plasmon, is looked for only where the plasmon lies under 5 eV.", "At 633 nm, depending on the polarisation, it reflects 39% across c and 36% along c, a contrast of 3 points.", "Between 0.5 and 5 eV, a small sphere of it in water absorbs with its most prominent peak at 1.82 eV, where its cross-section for each volume is 28 μm² per μm³ and ε is −4.4 + 5.5i for the polarisation that absorbs most. By 5 eV that cross-section has risen further, to 150. The sphere's plasmon needs ε₁ near −3.5 and a small ε₂.", "From 1.78 eV to 1.92 eV, ε₁ is negative for one polarisation and positive for another, and that is the widest of several such stretches. But to count as hyperbolic it has to be larger in size than ε₂ in both, and no such range is 0.05 eV wide. Within that stretch it comes nearest at 1.88 eV, where ε is −1.7 + 6.8i across c and 2.5 + 10i along c."]}, "run_times": {"this_property": ["r²SCAN single point with independent-particle optics (7 atoms, 578 k-points, 289-point k-mesh for the optics, 77 bands, k·p interpolation between the k-points): 51 s on 4 vCPUs (AMD EPYC)."]}}